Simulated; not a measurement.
{"formula": "ScPd6Ge", "space_group": "Amm2", "property": "Bader charges", "method": {"name": "r²SCAN, with Bader's analysis of the density", "program": "our DFT code", "known_error": "In our tests on over 100 crystals, our DFT code's and VASP's mean charges of an element differed by 0.01 e in the median, and by about 0.3 e at most, in perchlorates, where our DFT code's match a calculation with all the electrons."}, "notes": ["Sites are numbered by element in the order of the structure's list, and are given only where an element's atoms differ by 0.05 e or more.", "A Bader charge is not an oxidation state: in a salt it's usually smaller, and in an alloy it also counts how the atoms share the space.", "Our own script averages the atoms' charges, and gives any maximum of the density on a bond between two like atoms of a non-metal or metalloid to those atoms.", "Electrons between the atoms, as in an electride, count as an atom's unless the density has a maximum there."], "values": {"mean_charges_e": {"Sc": 1.64, "Pd": -0.33, "Ge": 0.36}, "charges_of_unlike_sites_e": {"Pd1": -0.15, "Pd2": -0.36, "Pd3": -0.36, "Pd4": -0.39}, "mean_basin_volumes_Å3": {"Sc": 9.7, "Pd": 16.4, "Ge": 14.1}}, "structure": {"cell": {"a": 3.946, "b": 7.567, "c": 8.199}, "sites": [["Sc", "2a", 0, 0, 0], ["Pd", "2a", 0, 0, 0.4634], ["Pd", "2b", 0.5, 0, 0.2255], ["Pd", "4d", 0, 0.2228, 0.7286], ["Pd", "4e", 0.5, 0.2413, 0.9701], ["Ge", "2b", 0.5, 0, 0.6876]], "relaxed_in": "r²SCAN", "starting_structure": "a calculated one from the Alexandria database"}, "ground_state": {"method": "r²SCAN", "program": "our DFT code", "energy_above_hull_meV_per_atom": 86, "magnetic_order": "none"}, "run_times": {"this_property": ["Our DFT code, r²SCAN single point with Bader charges (8 atoms, 792 k-points): 59 s on 4 vCPUs (AMD EPYC)."]}}